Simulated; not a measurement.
{"formula": "RbLa2AgS4", "space_group": "Cmcm", "property": "electric field gradients and quadrupole couplings", "method": {"name": "r²SCAN+rVV10", "program": "dft", "known_error": "In our tests on 74 crystals, 83 quadrupole couplings of various elements lay typically 10% from the measured ones, and within 25% four times in five, though small ones can be far off."}, "notes": ["The gradients are for atoms at rest. Vzz is the tensor's principal value of largest size. A coupling is the size of eQVzz/h, for the isotope's tabulated quadrupole moment Q (Stone, IAEA, INDC(NDS)-0833, 2021). A site's number counts its element's sites in the structure's order.", "The remaining notes are on the crystal's structure and ground state.", "r²SCAN+rVV10 puts Cu's and Ag's filled d levels too high, so such a compound's gap is typically 0.6 to 1.1 eV too narrow, and can close."], "caution": "Some of these results are doubtful; see the notes after them.", "values": {"sites": {"Rb": {"Vzz_1e21_V_per_m2": 1.09, "asymmetry": 0.36, "isotope": "87Rb", "quadrupole_coupling_size_MHz": 3.53, "highest_NQR_line_MHz": 1.8}, "Ag": {"Vzz_1e21_V_per_m2": -3.18, "asymmetry": 0.52}, "La": {"Vzz_1e21_V_per_m2": 3.49, "asymmetry": 0.1, "Vzz_axis": "at 51° to its shortest bond (to S)", "isotope": "139La", "quadrupole_coupling_size_MHz": 17.4, "highest_NQR_line_MHz": 3.72}, "S1": {"Vzz_1e21_V_per_m2": 1.11, "asymmetry": 0.17, "isotope": "33S", "quadrupole_coupling_size_MHz": 1.86, "highest_NQR_line_MHz": 0.933}, "S2": {"Vzz_1e21_V_per_m2": 5.51, "asymmetry": 0.86, "isotope": "33S", "quadrupole_coupling_size_MHz": 9.24, "highest_NQR_line_MHz": 5.16}, "S3": {"Vzz_1e21_V_per_m2": 4.13, "asymmetry": 0.21, "isotope": "33S", "quadrupole_coupling_size_MHz": 6.93, "highest_NQR_line_MHz": 3.49}}}, "structure": {"cell": {"a": 4.242, "b": 14.152, "c": 14.507}, "sites": [["Rb", "4c", 0, 0.1127, 0.25], ["Ag", "4c", 0, 0.8388, 0.25], ["La", "8f", 0, 0.3675, 0.0634], ["S", "4a", 0, 0, 0], ["S", "4c", 0, 0.4373, 0.25], ["S", "8f", 0, 0.2626, 0.6063]], "relaxed_in": "r²SCAN+rVV10", "starting_structure": "a calculated one from the Alexandria database"}, "ground_state": {"method": "r²SCAN+rVV10", "program": "dft", "energy_above_hull_meV_per_atom": 3, "magnetic_order": "none"}, "notes_on_the_results": {"notes": ["Among the atoms of La, Vzz lies along 2 different directions.", "Where the asymmetry is near 1, Vzz's sign and axis say little."]}, "run_times": {"this_property": ["r²SCAN+rVV10 single point with electric field gradients (16 atoms, 96 k-points): 15 s on 16 vCPUs (Intel Xeon)."]}}